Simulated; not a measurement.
{"property": "migration barrier of a dopant or an impurity", "host": "MgO", "host_structure": "rock-salt", "guest": "Sn", "defect": "interstitial Sn", "charge": 2, "unpaired_electrons": 0, "choice_of_charge": "A rough first look in r²SCAN tried the charges +4, +2 and 0. This one was taken as the lowest of those over part of the gap. It needn't be the stable one at a given Fermi level.", "definition": "The highest point of the lowest path that was found on which the guest can travel without end in at least one direction, counted from the defect's lowest form (a form is a relaxed local minimum), at a fixed charge and spin. As for diffusion in equilibrium, the path needn't pass through that form, though a guest that starts there has to get out of it first. The guest may take a host atom's site while that atom stays beside it (within 3.3 Å for the lowest form, unless the path has a lower one, and about 4.7 Å on the way, or 0.3 Å more in the larger cell). It leaves out the energy to form the defect, and any trapping at others.", "method": "Plane-wave PAW DFT in our DFT code, on the host's r²SCAN lattice, with the supercell fixed and all atoms free. Forms were relaxed from many starts and joined by climbing-image elastic bands, in r²SCAN at 420 eV, in 128 sites with one mean-value k-point. The search then went on from its low forms and hops in 250 sites with the Γ point. In all it took 64 relaxations and 32 bands in r²SCAN. r²SCAN's barrier is from single points on the deciding structures, at 520 eV with one mean-value k-point. HSE06's adds to each of those the change from r²SCAN to HSE06 in the 128-site cell, where both relaxed the forms and the bands. HSE06 had no search of its own. The barrier has no spin polarisation. Single points at 420 eV, with the searches' k-points, then tested the lowest form and the highest saddle against r²SCAN's triplet and, if that lay under 2.5 eV above, against a start with opposite spins. Warnings about magnetism can come from those. A charged cell has a uniform background, and no correction, which would nearly cancel in a barrier. There is no zero-point, thermal, spin–orbit or added dispersion term.", "known_errors": "Against measured barriers of interstitials, r²SCAN missed 13 in covalent semiconductors, mostly silicon, by 0.11 eV on average (at worst 0.75 too low); 5 of H, Li and He in TiO₂, SnO₂ and In₂O₃ by 0.42 eV on average (at worst 1.15 too low); and 10 loosely measured ones, most in nitrides, by 0.43 eV on average (at worst 1.15 too low). HSE06 did about as well. None was of a halogen or in HfO₂, ZrO₂ or Al₂O₃, and a measured barrier can include trapping or be along a harder direction. The search can miss a lower form or path. A second one, with other random starts and twice the effort, moved 3 of 97 barriers by over 0.1 eV. VASP, on the same structures, came within 0.02 eV of 18 r²SCAN barriers of closed-shell defects in hosts with a gap, on average, and 0.11 at worst.", "migration_barrier_eV": {"r2SCAN": 1.74, "HSE06": 1.76}, "r2SCAN_barrier_is_for_travel": "in all three dimensions", "directions": {"about": "These are r²SCAN's as relaxed, and those by extent count from form A. Directions and planes are in the conventional cell, and stand for their equivalents, which together may span more dimensions than one path does. All but the lowest had a lighter search, and so are upper bounds.", "r2SCAN_barriers_by_extent_of_travel_eV": {"in all three dimensions": 1.73}}, "path": {"about": "Structures and energies here are r²SCAN's as relaxed, before the final single points, and energies count from form A. A letter stands for all of a form's copies by symmetry, and a hop may be taken either way. Up to five of the lowest forms are listed, with those on the path. Other atoms than those named may lie well off their sites.", "forms": {"A": {"r2SCAN_energy_eV": 0.0, "is": "Sn 0.6 Å from a site of Mg, with a displaced Mg atom 2.3 Å from it. Nearest to the guest are 3 O at 2.02 Å and 1 Mg at 2.31 Å."}}, "hops": [{"hop": 1, "between": ["A", "A"], "largest_moves": "Sn by 2.0 Å, Mg by 1.5 Å and Mg by 1.5 Å", "r2SCAN_energies_along_it_eV": [0.0, 0.32, 1.13, 1.73, 1.14, 0.32, 0.0], "is_the_highest": true}, {"hop": 2, "between": ["A", "A"], "largest_moves": "Mg by 1.9 Å and Sn by 0.7 Å", "r2SCAN_energies_along_it_eV": [0.0, 0.2, 0.82, 1.01, 1.01, 0.9, 0.42, 0.11, 0.0]}], "a_sequence_of_hops_that_repeats": [1, 2], "at_the_highest_saddle": "Nearest to the guest are 4 O at 2.06 to 2.07 Å and 4 Mg at 2.41 to 2.54 Å."}, "r2SCAN_as_relaxed_by_sites_in_the_supercell_eV": {"128": 1.83, "250": 1.73, "128, for the larger cell's form and saddle": 1.83}, "structures": {"about": "The cells are the host's r²SCAN ones. The atoms are those within 4.5 Å of the guest, in Å from it, as r²SCAN relaxed them. The saddle needn't lie beside the lowest form.", "space_group": "Fm-3m (225)", "conventional_cell_ang": [[4.204, 0.0, 0.0], [0.0, 4.204, 0.0], [0.0, 0.0, 4.204]], "supercell_ang": [[0.0, 10.511, 10.511], [10.511, 0.0, 10.511], [10.511, 10.511, 0.0]], "lowest_form": ["Sn 0.00 0.00 0.00", "O -1.98 0.29 0.29", "O 0.29 -1.98 0.29", "O 0.29 0.29 -1.98", "Mg 1.33 1.33 1.33", "Mg -1.91 -1.91 0.37", "Mg -1.91 0.37 -1.91", "Mg 0.37 -1.91 -1.91", "O 2.70 0.41 0.41", "O 0.41 2.70 0.41", "O 0.41 0.41 2.70", "O -1.74 -1.74 -1.74", "Mg -1.77 2.52 0.36", "Mg -1.77 0.36 2.52", "Mg 0.36 -1.77 2.52", "Mg 2.52 -1.77 0.36", "Mg 0.36 2.52 -1.77", "Mg 2.52 0.36 -1.77", "O -1.73 -1.73 2.44", "O -1.73 2.44 -1.73", "O 2.44 -1.73 -1.73", "Mg 0.17 2.72 2.72", "Mg 2.72 0.17 2.72", "Mg 2.72 2.72 0.16", "O -1.77 2.46 2.46", "O 2.46 -1.77 2.46", "O 2.46 2.46 -1.77", "Mg -3.95 0.35 0.35", "Mg 0.35 -3.95 0.35", "Mg 0.35 0.35 -3.95", "O 2.44 2.44 2.44", "O -1.78 -3.90 0.35", "O -3.90 -1.78 0.35", "O -3.90 0.35 -1.78", "O -1.78 0.35 -3.90", "O 0.36 -3.90 -1.78", "O 0.36 -1.78 -3.90"], "highest_saddle": ["Sn 0.00 0.00 0.00", "O -1.42 1.42 -0.46", "O 1.42 -1.42 -0.46", "O -1.03 -1.03 1.48", "O 1.03 1.03 1.48", "Mg -1.55 -1.55 -1.00", "Mg 1.55 1.55 -1.00", "Mg -1.34 1.34 1.70", "Mg 1.34 -1.34 1.70", "Mg -1.09 1.09 -2.70", "Mg 1.09 -1.09 -2.70", "O 1.08 1.08 -2.78", "O -1.08 -1.08 -2.78", "O 1.06 3.29 -0.61", "O 3.29 1.06 -0.61", "O -1.06 -3.30 -0.61", "O -3.29 -1.06 -0.61", "Mg -1.11 3.31 -0.60", "Mg -3.31 1.11 -0.60", "Mg 1.11 -3.31 -0.60", "Mg 3.31 -1.11 -0.60", "Mg 1.04 3.22 1.50", "Mg -3.22 -1.04 1.50", "Mg 3.22 1.04 1.50", "Mg -1.04 -3.22 1.50", "O -1.07 3.26 1.55", "O -3.26 1.07 1.55", "O 3.26 -1.07 1.55", "O 1.07 -3.26 1.55", "Mg 1.05 1.05 3.62", "Mg -1.05 -1.05 3.62", "O 1.07 -1.07 3.62", "O -1.07 1.07 3.62", "O -1.05 3.18 -2.71", "O -3.18 1.05 -2.71", "O 3.18 -1.05 -2.71", "O 1.05 -3.18 -2.71", "Mg 1.02 3.28 -2.81", "Mg -3.28 -1.02 -2.81", "Mg 3.28 1.02 -2.81", "Mg -1.02 -3.28 -2.81"]}, "warnings_in_any_run_including_those_set_aside": {"cutoff_below_recommended": "The cutoff of 420 eV is below the recommended 500 eV.", "lost_moment": "An atom or the cell lost its initial magnetic moment."}, "run_times": ["a first look at one charge, with several r²SCAN relaxations side by side, in our DFT code (129 atoms): 255 s on 16 vCPUs (AMD EPYC).", "a stretch of the search, which is many r²SCAN relaxations and elastic bands, in our DFT code, 2 runs (129 to 251 atoms): 1,436 to 5,211 s each on 16 vCPUs (AMD EPYC).", "r²SCAN single point, in our DFT code, 2 runs (129 atoms): 25 to 26 s each on 16 vCPUs (AMD EPYC).", "r²SCAN single point, at the higher cutoff and on the finer mesh, in our DFT code, 2 runs (251 atoms): 64 to 67 s each on 16 vCPUs (AMD EPYC).", "relaxations in r²SCAN and then in HSE06, in our DFT code (129 atoms): 107 s on 16 vCPUs (AMD EPYC).", "elastic bands in r²SCAN and then in HSE06, with their ends' relaxations, in our DFT code (129 atoms): 622 s on 16 vCPUs (AMD EPYC).", "HSE06 single point, in our DFT code (129 atoms): 100 s on 16 vCPUs (AMD EPYC).", "r²SCAN single points that test a closed shell against spin-polarised states, in our DFT code (251 atoms): 219 s on 16 vCPUs (AMD EPYC).", "r²SCAN and HSE06 single points that test a closed shell against spin-polarised states, in our DFT code, 2 runs (129 atoms): 375 to 378 s each on 16 vCPUs (AMD EPYC)."]}